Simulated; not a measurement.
{"formula": "DyTmH2Cl4", "space_group": "P-6m2", "property": "refractive index and optical absorption", "method": {"name": "r²SCAN+rVV10 by independent particles, moved to HSE06's gap, without excitons, local fields, phonons or spin–orbit coupling", "program": "our DFT code", "known_error": "We have no test with 4f electrons held in the core, and in our tests on 54 other crystals with direct gaps over 1.2 eV, it missed the refractive index measured below the gap by 3% on average."}, "notes": ["Local fields would lower the index and the absorption most for light polarised perpendicular to its layers. In our tests on four layered semiconductors, that index less the one within the layers was 0.2 to 0.6 too high, so a large birefringence may be half the real one, and a small one many times too small or of the wrong sign. The 4f electrons of Dy and Tm are held in the core, so every transition from or to them is missing, and the real crystal can absorb light below these onsets.", "The onsets rest on HSE06's gap, which is too narrow in such halides, and leave out excitons, which lower a real edge and so take back part of that error. In our tests on five, that gap lay from 1.5 eV under the measured edge of absorption to 0.3 above it.", "The remaining notes are on the crystal's structure and ground state.", "Dy and Tm are calculated as trivalent, with their 4f electrons held in the core, so those moments and levels are left out. Their PAW files are pslibrary's, regenerated with an added f projector that was set by agreement with VASP.", "Tm's empty 4f level may really lie below the conduction band, and narrow the gap.", "The gap in r²SCAN+rVV10 is usually too narrow, unless a real 4f level lies inside it."], "values": {"refractive_index_at_long_wavelengths": 1.96, "electronic_permittivity": 3.83, "refractive_index_at_589_nm": 2.0, "refractive_index_at_589_nm_by_polarisation": {"across c": 2.04, "along c": 1.91}, "birefringence_at_long_wavelengths": 0.112, "birefringence_at_589_nm": 0.125, "abbe_number": 34, "onset_of_direct_absorption_at_1_per_μm_eV": 5.41, "onset_above_band_gap_eV": 0.01, "onset_of_direct_absorption_at_10_per_μm_eV": 5.7, "direct_absorption_at_589_nm_per_μm": 0, "efficiency_of_an_ideal_solar_cell_0.5_μm_thick_by_direct_absorption_percent": 0.0}, "structure": {"cell": {"a": 3.678, "c": 12.932}, "sites": [["Dy", "1a", 0, 0, 0], ["Tm", "1b", 0, 0, 0.5], ["H", "1c", "1/3", "2/3", 0], ["H", "1f", "2/3", "1/3", 0.5], ["Cl", "2h", "1/3", "2/3", 0.3667], ["Cl", "2i", "2/3", "1/3", 0.1361]], "relaxed_in": "r²SCAN+rVV10", "starting_structure": "a calculated one from the Open Quantum Materials Database"}, "ground_state": {"method": "r²SCAN+rVV10", "program": "our DFT code", "energy_above_hull_meV_per_atom": 2, "magnetic_order_without_4f_moments": "none"}, "notes_on_the_results": {"notes": ["Every transition is moved up by 0.67 eV, which makes the least direct gap 5.40 eV, as in HSE06. That is also its band gap.", "The transition across r²SCAN+rVV10's least direct gap, at Γ, is forbidden or nearly so: its Kane energy 2|p|²/m is under 0.01 eV. The first transition at that point whose mean Kane energy is 1 eV or more lies 0.05 eV higher.", "Some polarisation reaches 1 per μm at 5.40 eV, and at 5.56 eV all of them do, a spread of 0.15 eV. By axis, it is first reached at 5.40 eV across c and 5.56 eV along c.", "Up to 12 eV, the mean ε₂, smoothed by 0.1 eV, has peaks of 3.1 at 5.9 eV, 6.1 at 7.3 eV and 7.1 at 9.5 eV."]}, "run_times": {"this_property": ["Our DFT code, HSE06 single point (8 atoms, 50 k-points): 12 s on 16 vCPUs (Intel Xeon).", "Our DFT code, r²SCAN+rVV10 single point with independent-particle optics (8 atoms, 192 k-points, 67 bands, k·p interpolation between the k-points): 42 s on 4 vCPUs (Intel Xeon).", "Our DFT code, r²SCAN+rVV10 single point with independent-particle optics (8 atoms, 192 k-points, 1 k-point for the optics, 29 empty bands): 26 s on 4 vCPUs (Intel Xeon).", "Together these used 7.7 vCPU-minutes."]}}